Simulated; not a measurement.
{"formula": "Cs4PuF10", "space_group": "C2/m", "property": "magnetic ordering temperature, exchange couplings and magnons", "method": {"name": "r²SCAN+U (U = 1 eV on Pu) fit to collinear orders' energies, with a classical Monte Carlo", "program": "The DFT code and UppASD 6.0.2", "known_error": "Our tests had too few crystals with such spins to give its error."}, "notes": ["These values belong to the calculated collinear order, which may well not be the real one, and another order would have others.", "The couplings are from the energies of collinear orders, with the relaxed crystal held. 8 runs were made, in cells of up to 30 atoms. The k-meshes have 16 to 18 points.", "The Curie–Weiss temperature is much rougher than an ordering temperature, and can have the wrong sign where couplings compete.", "With the same couplings, quantum spins S would have mean-field and Curie–Weiss temperatures (S + 1)/S times as large as these classical ones.", "With a U the couplings and magnons may still be too strong. Classical spins order too low, which can hide that in the temperature.", "The remaining notes are on the crystal's structure and ground state.", "With spin–orbit coupling a gap in r²SCAN+U is usually too narrow, so it needn't be nearer the real one than the gap without.", "r²SCAN+U can choose the wrong magnetic order, or give one to a crystal that really has none."], "caution": "Some of these results are doubtful; see the notes after them.", "structure": {"cell": {"a": 14.629, "b": 6.295, "c": 10.088, "beta": 132.81}, "sites": [["Cs", "4i", 0.2266, 0, 0.8459], ["Cs", "4i", 0.3889, 0, 0.5889], ["Pu", "2a", 0, 0, 0], ["F", "4h", 0, 0.1588, 0.5], ["F", "8j", 0.0675, 0.2004, 0.9066], ["F", "8j", 0.1536, 0.1982, 0.2254]], "relaxed_in": "r²SCAN+U (U = 1 eV on Pu)", "starting_structure": "a calculated one from the Alexandria database"}, "values": {"curie_temperature_K": null}, "ground_state": {"method": "r²SCAN+U", "program": "dft", "energy_above_hull_meV_per_atom": 22, "magnetic_order": "ferromagnetic", "kind_of_order_is_decided_in_this_method": false}, "notes_on_the_results": {"notes": ["The fit is too poor for any of the figures below to be given as a value. Such a misfit comes from couplings of more than two spins, from orbitals that are filled differently in different orders, or from longer couplings than could be fitted.", "They are fitted to E = −Σ J e·e over pairs of unit vectors, so a positive J favours parallel spins. There are 3 couplings, out to 8.1 Å, which take in those of longer bonds. Of the couplings, 2 are too small to tell from none, and taken as none. The fit misses the energies by 400 meV per spin, where those energies span 930 meV per spin. The spins are Pu 2.0 μB, as their shares of the net moment when all are parallel. Spin–orbit coupling is left out, and the functional describes the f moments of Pu badly, so what follows may be far from the truth.", "The chief couplings in meV, each with the first atom's number of such neighbours: Pu–Pu +116.8 (4 at 8.06 Å).", "All of one atom's couplings add up to: Pu +467 meV.", "In the model this order is stable against every small turn, so no spiral, canting or other order lies lower.", "In a classical Monte Carlo (UppASD) it orders at 759 K, against 1810 K in mean field. In one direction its order has next to no stiffness, since its layers or chains are hardly coupled or since couplings cancel, and a lone layer or chain of such spins never quite orders. So the Monte Carlo's figure is only an estimate: the temperature at which the order spreads across the finite sample that was simulated, or across one of its layers. Whether and where the real crystal orders would depend on its anisotropy and on quantum fluctuations, which are left out. The Curie–Weiss temperature is +1810 K for these classical spins.", "Magnons, by UppASD's linear spin-wave theory without anisotropy: their band is 935 meV wide, and some spins twist almost freely, at least in one direction, so no stiffness is given for the long waves.", "The remaining notes are on the crystal's structure and ground state.", "The crystal's relaxation moved far from the starting structure.", "The crystal's relaxation began in space group I4/m with 15 atoms in the primitive cell, and didn't keep that symmetry.", "The ground state's moments on plutonium are the spins alone, without the orbital moments that spin–orbit coupling brings. The real moments on plutonium, and their order, may be quite different, or they may vanish.", "The magnetic order is undecided, since the lowest states are too close to rank with confidence."]}, "run_times": {"this_property": ["r²SCAN+U single point, 8 runs (30 atoms, spin-polarised): from 40 s to 64 s (both of those: 18 k-points) on 16 vCPUs (Intel Xeon), summing to 6.2 min.", "UppASD, classical Heisenberg Monte Carlo temperature scan with the model's ground state and spin waves (1 spin and 2 couplings per cell, supercells of some thousands of spins): 26 s on 16 vCPUs (AMD EPYC).", "Together these used 1.8 vCPU-hours."]}}